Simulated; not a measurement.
{"formula": "URu2Al10", "space_group": "Cmcm", "property": "electric field gradients and quadrupole couplings", "method": {"name": "r²SCAN", "program": "dft", "known_error": "In our tests on 74 crystals, none a known magnet or with a U, 83 quadrupole couplings lay typically 10% from the measured ones, but small ones can be far off, and in four salts with nearly degenerate d orbitals Fe's Mössbauer splittings were mostly 1.6 to 3 times too large."}, "notes": ["The gradients are for atoms at rest. Vzz is the tensor's principal value of largest size. A coupling is the size of eQVzz/h, for the isotope's tabulated quadrupole moment Q (Stone, IAEA, INDC(NDS)-0833, 2021). A site's number counts its element's sites in the structure's order.", "Spin–orbit coupling is left out, which can move the gradients at and beside U. In our tests it moved some heavy elements' by next to nothing, and Bi's in Bi₂Se₃ by over half.", "The gradients are those of the magnetic state, whose order, uneven filling of the orbitals or slight distortion can give a site a gradient or an asymmetry that the structure's symmetry forbids. Where it makes a site's atoms differ, the largest is given. An NQR line leaves out the hyperfine field of that order, which would split it.", "The remaining notes are on the crystal's structure and ground state.", "A partly filled 5f shell has several states in r²SCAN, and a calculation can end in one that is up to 0.1 eV per atom above the lowest, with another gap and another ranking of the magnetic orders. In our tests, r²SCAN's volumes for metals with moments on uranium ran from 4% too small to 7% too large.", "DFT can miss strong correlation in the 5f bands of uranium, so the real states at the Fermi level may be quite different.", "r²SCAN can give a metal moments that are too large, or that the real one lacks, and can choose the wrong order."], "caution": "Some of these results are doubtful; see the notes after them.", "values": {"sites": {"U": {"Vzz_1e21_V_per_m2": null}, "Ru": {"Vzz_1e21_V_per_m2": 2.8, "asymmetry": 0.2, "isotope": "101Ru", "quadrupole_coupling_size_MHz": 31.1, "highest_NQR_line_MHz": 9.27}, "Al1": {"Vzz_1e21_V_per_m2": -3.68, "asymmetry": 0.02, "Vzz_axis": "along b (towards a neighbouring Ru)", "isotope": "27Al", "quadrupole_coupling_size_MHz": 13.1, "highest_NQR_line_MHz": 3.92}, "Al2": {"Vzz_1e21_V_per_m2": 2.4, "asymmetry": 0.03, "Vzz_axis": "at 84° to its shortest bond (to Ru)", "isotope": "27Al", "quadrupole_coupling_size_MHz": 8.51, "highest_NQR_line_MHz": 2.55}, "Al3": {"Vzz_1e21_V_per_m2": 3.08, "asymmetry": 0.11, "Vzz_axis": "at 44° to its shortest bond (to Al)", "isotope": "27Al", "quadrupole_coupling_size_MHz": 10.9, "highest_NQR_line_MHz": 3.26}, "Al4": {"Vzz_1e21_V_per_m2": 0.76, "asymmetry": 0.95, "Vzz_axis": "along b", "isotope": "27Al", "quadrupole_coupling_size_MHz": 2.7, "highest_NQR_line_MHz": 0.721}, "Al5": {"Vzz_1e21_V_per_m2": 2.81, "asymmetry": 0.63, "Vzz_axis": "at 83° to its shortest bond (to Ru)", "isotope": "27Al", "quadrupole_coupling_size_MHz": 9.96, "highest_NQR_line_MHz": 2.8}}}, "structure": {"cell": {"a": 8.999, "b": 10.261, "c": 9.069}, "sites": [["U", "4c", 0, 0.1209, 0.25], ["Ru", "8d", 0.25, 0.25, 0], ["Al", "8e", 0.2251, 0, 0], ["Al", "8f", 0, 0.1583, 0.6005], ["Al", "8f", 0, 0.3769, 0.0513], ["Al", "8g", 0.1503, 0.6304, 0.25], ["Al", "8g", 0.2273, 0.3651, 0.25]], "relaxed_in": "r²SCAN", "starting_structure": "a calculated one from the Materials Project"}, "ground_state": {"method": "r²SCAN", "program": "dft", "energy_above_hull_meV_per_atom": 0, "magnetic_order": "antiferromagnetic"}, "notes_on_the_results": {"notes": ["In 10²¹ V/m², Vzz comes out as +2.43 (asymmetry 0.56) at U. That isn't given as a value, since the f shell may be partly filled, and this calculation can't be relied on for which of its orbitals are filled.", "By Löwdin's projections, Al1's p orbital along the axis of Vzz holds 0.79 electrons, and the two across it 0.64 each on average; Al3's p orbital along the axis of Vzz holds 0.61 electrons, and the two across it 0.75 each on average; Al5's p orbital along the axis of Vzz holds 0.64 electrons, and the two across it 0.77 each on average. These counts move charge from anions to cations, so they compare only between sites with like neighbours, and to about 0.03 electron. In our tests an imbalance of under 0.2 electron followed the gradient poorly.", "At Ru, a coarser mesh of k-points may change the gradient by up to a quarter, or by 0.04 × 10²¹ V/m² where it is small.", "Where the asymmetry is near 1, Vzz's sign and axis say little.", "The remaining notes are on the crystal's structure and ground state.", "The ground state's moments on uranium are the spins alone, without the orbital moments that spin–orbit coupling brings. The real moments on uranium, and their order, may be quite different, and in many such metals they vanish."]}, "run_times": {"this_property": ["r²SCAN single point with electric field gradients, 2 runs (52 atoms, spin-polarised): 2.4 min (72 k-points) and 4.4 min (128 k-points) on 16 vCPUs (AMD EPYC).", "r²SCAN single point (52 atoms, 120 k-points, spin-polarised): 4.0 min on 16 vCPUs (AMD EPYC).", "Together these used 2.9 vCPU-hours."]}}